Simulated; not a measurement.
{"formula": "Ca4SiP4", "space_group": "P-43n", "property": "elastic stiffness", "method": {"name": "r²SCAN, from the stresses under strains of about 1% with the atoms relaxed, at 0 K", "program": "dft", "known_error": "In our tests of r²SCAN on semiconductors and insulators without moments, the bulk modulus was typically 6% from the measured one (167 crystals), and the shear modulus 4%, mostly too high (57)."}, "notes": ["The constants are the independent ones, in Voigt's notation.", "The first three moduli are a polycrystal's, as Hill's means of Reuss's and Voigt's bounds, and they give the sound speeds and the Debye temperature. The hydrostatic bulk modulus is a single crystal's, in the limit of zero pressure. The minimum conductivity is Cahill's estimate of what vibrations alone would carry in the same solid fully disordered, at high temperature, and isn't the crystal's.", "An elastically stable crystal can still have unstable vibrations.", "The remaining notes are on the crystal's structure and ground state.", "The gap in r²SCAN is typically 20 to 30% too narrow, by our tests."], "values": {"bulk_modulus_GPa": 61.3, "shear_modulus_GPa": 38.8, "young_modulus_GPa": 96.1, "poisson_ratio": 0.24, "elastically_stable": true, "elastic_constants_GPa": {"C11": 114, "C12": 35.1, "C44": 38.4}, "density_g_per_cm3": 2.49, "hydrostatic_bulk_modulus_GPa": 61.3, "bulk_modulus_bounds_GPa": [61.3, 61.3], "shear_modulus_bounds_GPa": [38.8, 38.8], "universal_anisotropy_index": 0.0, "bulk_over_shear_modulus": 1.58, "young_moduli_along_x_y_z_GPa": [97.0, 97.0, 97.0], "linear_compressibilities_along_x_y_z_per_TPa": [5.44, 5.44, 5.44], "longitudinal_sound_speed_km_per_s": 6.74, "transverse_sound_speed_km_per_s": 3.95, "mean_sound_speed_km_per_s": 4.38, "debye_temperature_K": 457, "minimum_lattice_thermal_conductivity_W_per_m_K": 1.0}, "structure": {"cell": {"a": 11.858}, "sites": [["Ca", "8e", 0.1457, 0.1457, 0.1457], ["Ca", "24i", 0.0956, 0.3548, 0.8663], ["Si", "2a", 0, 0, 0], ["Si", "6c", 0.25, 0.5, 0], ["P", "8e", 0.3905, 0.3905, 0.3905], ["P", "24i", 0.1076, 0.3537, 0.6179]], "relaxed_in": "r²SCAN", "starting_structure": "a calculated one from the Materials Project"}, "ground_state": {"method": "r²SCAN", "program": "dft", "energy_above_hull_meV_per_atom": 0, "magnetic_order": "none"}, "run_times": {"this_property": ["r²SCAN relaxation in a fixed cell for the elastic constants, 3 runs (72 atoms, 3×3×3 k-mesh): from 94 s (3 steps) to 3.2 min (4 steps) on 16 vCPUs (Intel Xeon), summing to 7.8 min."]}}